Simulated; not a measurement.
{"formula": "Sr2Rh3PdSb4", "space_group": "P-4m2", "property": "Bader charges", "method": {"name": "r²SCAN, with Bader's analysis of the density", "program": "our DFT code", "known_error": "In our tests on over 100 crystals, our DFT code's and VASP's mean charges of an element differed by 0.01 e in the median, and by about 0.3 e at most, in perchlorates, where our DFT code's match a calculation with all the electrons."}, "notes": ["Sites are numbered by element in the order of the structure's list, and are given only where an element's atoms differ by 0.05 e or more.", "A Bader charge is not an oxidation state: in a salt it's usually smaller, and in an alloy it also counts how the atoms share the space.", "Our own script averages the atoms' charges, and gives any maximum of the density on a bond between two like atoms of a non-metal or metalloid to those atoms.", "Electrons between the atoms, as in an electride, count as an atom's unless the density has a maximum there.", "The values leave out spin–orbit coupling."], "structure": {"cell": {"a": 4.644, "c": 10.397}, "sites": [["Sr", "2g", 0, 0.5, 0.248], ["Rh", "1a", 0, 0, 0], ["Rh", "2g", 0, 0.5, 0.6195], ["Pd", "1b", 0.5, 0.5, 0], ["Sb", "1c", 0.5, 0.5, 0.5], ["Sb", "1d", 0, 0, 0.5], ["Sb", "2g", 0, 0.5, 0.8721]], "relaxed_in": "r²SCAN", "starting_structure": "a calculated one from the Alexandria database"}, "values": {"mean_charges_e": {"Sr": 1.42, "Rh": -0.8, "Pd": -0.56, "Sb": 0.03}, "charges_of_unlike_sites_e": {"Rh1": -0.64, "Rh2": -0.87, "Sb1": 0.09, "Sb2": 0.09, "Sb3": -0.04}, "mean_basin_volumes_Å3": {"Sr": 18.9, "Rh": 22.4, "Pd": 21.5, "Sb": 24.5}}, "ground_state": {"method": "r²SCAN", "program": "our DFT code", "energy_above_hull_meV_per_atom": 10, "magnetic_order": "none"}, "run_times": {"this_property": ["Our DFT code, r²SCAN single point with Bader charges (10 atoms, 384 k-points): 41 s on 4 vCPUs (AMD EPYC)."]}}